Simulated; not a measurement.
{"formula": "La2PdCu2", "space_group": "C2/m", "property": "relaxed structure and formation energy", "method": {"name": "r²SCAN", "program": "dft", "known_error": "On alloys and other crystals with few anions or none in our tests, it missed measured formation enthalpies by 0.05 eV per atom and volumes by 1.5% on average. Its competing phases and elements may have used any of our builds. Put on one zero, their energies agreed within 0.13 meV per atom in nine of ten, but about one magnetic run in fifty ended in another state."}, "notes": ["A learned potential took the relaxation's first steps, and DFT finished it. No distortion of lower symmetry was looked for, except any that an order of spins or orbitals brings, so the crystal may be unstable against one.", "The hull is built from a list of measured and predicted phases of these elements, in the same method. Most of those were relaxed by a learned potential and then loosely by DFT, which in a few left the potential's cell as it was.", "In our tests the cohesive energies of 22 transition metals missed by 0.4 eV per atom on average, and a compound carries its elements' errors in proportion.", "The states at the Fermi level are averaged over about 0.1 eV.", "A label such as La1 counts that element's sites, in the structure's order.", "The formation energy is relative to double hcp La, fcc Pd (ferromagnetic in r²SCAN, unlike the real metal; the moments lower that metal by about 10 meV per Pd atom) and fcc Cu.", "Our list of phases has no other structure of this formula, so none was compared."], "values": {"formation_energy_eV_per_atom": -0.412, "energy_above_hull_meV_per_atom": 42, "cohesive_energy_eV_per_atom": 4.36, "band_gap_eV": 0.0, "states_at_fermi_level_per_eV_per_atom": 0.58, "unenhanced_sommerfeld_coefficient_mJ_per_K2_per_mol_of_atoms": 1.37, "density_g_per_cm3": 7.33, "volume_Å3_per_atom": 23.16, "magnetic_order": "none", "dimensions_of_bonding": 3, "is_polar": false, "nearest_neighbours_Å": {"Cu–Cu": 2.42, "Pd–Cu": 2.57, "La–Pd": 3.02}, "neighbours": {"La1": "4 Pd (2 at 3.02, 1 at 3.27 and 1 at 3.40 Å), 7 Cu at 3.08 to 3.40 Å and 2 La at 3.82 and 3.90 Å", "La2": "2 Pd at 3.04 Å, 6 Cu at 3.06 to 3.21 Å and 4 La (1 at 3.82, 1 at 3.84 and 2 at 3.92 Å)", "Pd": "3 Cu (2 at 2.57 and 1 at 2.64 Å) and 6 La at 3.02 to 3.40 Å", "Cu1": "1 Cu at 2.42 Å, 2 Pd at 2.57 Å and 6 La at 3.08 to 3.22 Å", "Cu2": "1 Cu at 2.64 Å, 1 Pd at 2.64 Å (Cu–Cu–Pd 112°) and 7 La at 3.06 to 3.40 Å"}, "lowest_mixture_of_other_formulas": [{"formula": "LaCu2", "space_group": "P6/mmm", "share_of_atoms": 0.6, "formation_energy_eV_per_atom": -0.195, "structure_is_from": "the Materials Project"}, {"formula": "LaPd", "space_group": "Cmcm", "share_of_atoms": 0.4, "formation_energy_eV_per_atom": -0.844, "structure_is_from": "the Materials Project"}], "energy_above_that_mixture_meV_per_atom": 42}, "structure": {"cell": {"a": 10.752, "b": 4.177, "c": 11.597, "beta": 117.19}, "sites": [["La", "4i", 0.0522, 0, 0.3596], ["La", "4i", 0.1974, 0, 0.114], ["Pd", "4i", 0.2698, 0, 0.6833], ["Cu", "4i", 0.3768, 0, 0.4241], ["Cu", "4i", 0.4854, 0, 0.1069]], "relaxed_in": "r²SCAN", "before_relaxation": {"source": "a calculated one from the Alexandria database", "space_group": "C2/m", "cell": {"a": 10.818, "b": 4.198, "c": 11.573, "beta": 116.82}, "sites": [["La", "4i", 0.05, 0, 0.3586], ["La", "4i", 0.197, 0, 0.1143], ["Pd", "4i", 0.2725, 0, 0.6837], ["Cu", "4i", 0.3756, 0, 0.4254], ["Cu", "4i", 0.4823, 0, 0.1071]]}}, "notes_on_the_results": {"notes": ["No lower state came from starting with parallel or opposed spins."]}, "run_times": {"relaxation_and_ground_state": ["The learned potential PET-MAD, first guess at the structure, which DFT may not use (10 atoms): 15 s on 4 vCPUs (AMD EPYC).", "r²SCAN single point, 3 runs (10 atoms): from 10 s (144 k-points, light settings) to 25 s (48 k-points, spin-polarised) on 4 vCPUs (AMD EPYC), summing to 50 s.", "r²SCAN single point, 9 runs: from 12 s (10 atoms, 144 k-points, spin-polarised, light settings) to 36 s (20 atoms, 72 k-points, spin-polarised, light settings) on 16 vCPUs (AMD EPYC), summing to 2.8 min.", "r²SCAN relaxation (10 atoms, 200 k-points, 7 steps): 17 s on 16 vCPUs (AMD EPYC).", "r²SCAN single point with band energies (10 atoms, 240 k-points, bands at 283 k-points): 26 s on 16 vCPUs (AMD EPYC).", "Together these used 61 vCPU-minutes."]}}